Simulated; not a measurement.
{"formula": "CaCuGeO4·H2O", "space_group": "P2_1/c", "property": "band gap", "method": {"name": "HSE06, without phonons or spin–orbit coupling", "program": "dft", "known_error": "In our tests on nine magnetic oxides of copper, HSE06's gap was always wider than the measured one, by 1.4 eV on average."}, "notes": ["Whether the gap is direct is judged in the zone of the magnetic cell, which is twice as large as the crystal's primitive cell and folds its bands.", "Excitations within a partly filled d shell can absorb light far below this gap.", "The remaining notes are on the crystal's structure and ground state.", "r²SCAN can choose the wrong magnetic order, or give one to a crystal that really has none."], "structure": {"cell": {"a": 5.138, "b": 16.113, "c": 5.491, "beta": 102.44}, "sites": [["Ca", "4e", 0.1508, 0.1773, 0.3428], ["Cu", "2a", 0, 0, 0], ["Cu", "2d", 0.5, 0, 0.5], ["Ge", "4e", 0.4853, 0.1116, 0.9667], ["O", "4e", 0.138, 0.7085, 0.8699], ["O", "4e", 0.1642, 0.6053, 0.4692], ["O", "4e", 0.3394, 0.0487, 0.1725], ["O", "4e", 0.3422, 0.0865, 0.6563], ["O", "4e", 0.4001, 0.2115, 0.0433], ["H", "4e", 0.1367, 0.6677, 0.7359], ["H", "4e", 0.3189, 0.736, 0.9041]], "relaxed_in": "r²SCAN", "starting_structure": "a calculated one from the Materials Project"}, "values": {"band_gap_eV": 4.17, "gap_type": "direct", "least_direct_gap_eV": 4.17, "sizes_of_the_largest_moments_within_atomic_spheres_μB": {"Cu": 0.73}}, "ground_state": {"method": "r²SCAN", "program": "dft", "energy_above_hull_meV_per_atom": 0, "band_gap_eV": 1.78, "magnetic_order": "antiferromagnetic"}, "run_times": {"this_property": ["HSE06 single point with band energies (80 atoms, 6 k-points, bands at 2 k-points, spin-polarised): 85 s on 32 vCPUs (AMD EPYC)."]}}